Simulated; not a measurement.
{"formula": "ScCu2As2", "space_group": "P-3m1", "property": "plasma frequency and Fermi velocity", "method": {"name": "r²SCAN", "program": "The DFT code and BoltzTraP2 26.3.1", "known_error": "In our tests on 28 metals, its plasma frequencies missed the measured ones by 13% in the median and were mostly too high, most of all in the magnets Fe and FeSn, at 1.7 and 2.6 times the measured."}, "notes": ["BoltzTraP2 interpolated the bands from 303 irreducible k-points. The sums over the Fermi surface are at 300 K, without spin–orbit coupling. The plasma frequency is Drude's, unscreened. All electrons are taken to have one mean free path λ, which isn't calculated. Correlations that make electrons heavier are left out."], "values": {"plasma_frequency_eV": 4.8, "rms_fermi_velocity_1e5_m_per_s": 6.16, "resistivity_times_mean_free_path_1e-16_ohm_m2": 13.7, "lowest_plasma_frequency_eV": 4.72, "highest_plasma_frequency_eV": 4.84, "resistivity_times_mean_free_path_along_best_axis_1e-16_ohm_m2": 13.4, "resistivity_times_mean_free_path_along_worst_axis_1e-16_ohm_m2": 13.8}, "structure": {"cell": {"a": 3.95, "c": 6.331}, "sites": [["Sc", "1a", 0, 0, 0], ["Cu", "2d", "1/3", "2/3", 0.365], ["As", "2d", "1/3", "2/3", 0.7533]], "relaxed_in": "r²SCAN", "starting_structure": "a calculated one from the Alexandria database"}, "ground_state": {"method": "r²SCAN", "program": "dft", "energy_above_hull_meV_per_atom": 10, "magnetic_order": "none"}, "notes_on_the_results": {"notes": ["The plasma frequency is 4.84 eV in the ab plane and 4.72 along c, with a root mean square of 4.80. On their own k-mesh, these sums have 0.40 states per eV and atom at the Fermi level.", "The resistivity times λ is 13.8 × 10⁻¹⁶ Ω m² in the ab plane and 13.4 along c, with a harmonic mean of 13.7."]}, "run_times": {"this_property": ["r²SCAN single point with band energies, 3 runs (5 atoms, 700 k-points): from 10 s (bands at 101 k-points) to 20 s (bands at 320 k-points) on 4 vCPUs (AMD EPYC), summing to 42 s.", "BoltzTraP2, band interpolation and Boltzmann transport, 2 runs (5 atoms, 3 bands): 7 s (101 irreducible k-points) and 7 s (303 irreducible k-points) on 4 vCPUs (AMD EPYC).", "Together these used 3.7 vCPU-minutes."]}}